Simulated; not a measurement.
{"formula": "Bi2MgRhO6", "space_group": "P2_1/c", "property": "magnetic moments under pressure", "method": {"name": "r²SCAN, from cells of slightly less and more volume with the shape and atoms relaxed, at 0 K", "program": "dft", "known_error": "In our tests of r²SCAN on three strongly magnetic metals, the net moment's fall with pressure was within 12% of the measured one in two of them, but three times too small in YFe₂, and in 29 crystals whose d ln m/d ln V was 1 or more, another meta-GGA found no magnetic order in half, and typically differed by a factor of two in the rest."}, "notes": ["The values leave out spin–orbit coupling.", "The remaining notes are on the crystal's structure and ground state.", "Without a U, r²SCAN can turn an insulating oxide or halide with moments into a metal.", "The magnetic orders were compared without spin–orbit coupling, which is strong on Rh, and can change which is lowest.", "r²SCAN can give a metal moments that are too large, or that the real one lacks, and can choose the wrong order."], "structure": {"cell": {"a": 5.443, "b": 5.738, "c": 9.454, "beta": 124.16}, "sites": [["Bi", "4e", 0.2392, 0.0623, 0.7329], ["Mg", "2a", 0, 0, 0], ["Rh", "2d", 0.5, 0, 0.5], ["O", "4e", 0.1548, 0.0378, 0.2555], ["O", "4e", 0.2117, 0.6815, 0.0295], ["O", "4e", 0.3609, 0.2177, 0.059]], "relaxed_in": "r²SCAN", "starting_structure": "a calculated one from the Alexandria database"}, "values": {"log_moment_slope_with_log_volume": 0.06, "hydrostatic_bulk_modulus_GPa": 107}, "ground_state": {"method": "r²SCAN", "program": "dft", "energy_above_hull_meV_per_atom": 40, "magnetic_order": "ferromagnetic"}, "notes_on_the_results": {"notes": ["With 2% less and more volume (steps of 0.02 in ln V), and the shape and atoms relaxed, in the same magnetic order, the pressure changes by +2.32 and −1.96 GPa, which is a bulk modulus of 107 GPa. Each 1% of volume changes a by 0.30%, b by 0.35% and c by 0.24%, and the angles too.", "The integral of the spin density's size, which is 0.11 μB per atom, changes by −0.25% when squeezed and by 0.00% when stretched, so d ln m/d ln V is 0.06. The net moment changes by −0.001 and 0.000 μB per formula unit."]}, "run_times": {"this_property": ["r²SCAN relaxation in a fixed cell, 9 runs (20 atoms, 378 k-points, spin-polarised): from 53 s (2 steps) to 2.3 min (5 steps) on 16 vCPUs, summing to 16 min."]}}